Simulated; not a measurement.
{"formula": "SiC", "space_group": "P6_3mc", "property": "point defect", "of": {"defect": "Li on C's site", "site": ["C", "2a", 0, 0, 0.1874]}, "method": {"name": "HSE06 supercell at one k-point, with the atoms relaxed from where r²SCAN left them after a search in PBEsol, and corrected for its size, with r²SCAN's changes of energy in a larger supercell of 184 atoms", "program": "VASP 6.6.1, with our DFT code for the band gap and the permittivities, and pydefect 0.10.1 for the correction", "known_error": "This sort of defect wasn't checked systematically, but donors' levels deeper than 0.1 eV were 0.3 eV from measured ones on average, and anion vacancies' 0.5 eV; those tests had no larger supercell and no relaxation in the hybrid. This method failed a later check on impurities of many sorts, though it would have passed without the cases in Ge. It missed 11 of 52 measured levels, and we allowed at most a fifth. With each missed one put at a band edge, it was off by 17% of the gap on average, and a guess of mid-gap by 24%. That leaves out 54 more, which it hadn't settled or hadn't been run for. Of the 33 in hosts other than Ge it missed 2, and was off by 9%, against that guess's 24%."}, "notes": ["The remaining notes are on the crystal's structure and ground state.", "A crystal with this formula and space group has been made, but this one began from another, predicted structure, and needn't have the same arrangement of atoms.", "The gap in r²SCAN is typically 20 to 30% too narrow, by our tests."], "caution": "Some of these results are doubtful; see the notes after them.", "values": {"host_band_gap_eV": 3.14, "stable_charges": [3, 2, 1, 0, -1], "further_charges_may_be_stable": true, "transition_levels": [{"charges": "+3/+2", "above_valence_band_eV": 1.34, "below_conduction_band_eV": 1.8}, {"charges": "+2/+1", "above_valence_band_eV": 1.46, "below_conduction_band_eV": 1.68}, {"charges": "+1/0", "above_valence_band_eV": 2.04, "below_conduction_band_eV": 1.11}, {"charges": "0/-1", "above_valence_band_eV": 2.19, "below_conduction_band_eV": 0.96}], "capture_of_a_carrier": {"charge_before": 2, "captures": "electron", "zero_phonon_line_eV": 1.68, "relaxation_energy_eV": 0.56, "mean_phonon_energy_meV": 54, "huang_rhys_factor": 10.4, "classical_barrier_to_nonradiative_capture_eV": 0.56, "emission_peak_if_radiative_eV": 1.12, "emission_width_at_300_K_eV": 0.46}}, "structure": {"cell": {"a": 3.078, "c": 10.076}, "sites": [["Si", "2a", 0, 0, 0], ["Si", "2b", "1/3", "2/3", 0.2501], ["C", "2a", 0, 0, 0.1874], ["C", "2b", "1/3", "2/3", 0.4381]], "relaxed_in": "r²SCAN", "starting_structure": "a calculated one from the Alexandria database"}, "ground_state": {"method": "r²SCAN", "program": "our DFT code", "energy_above_hull_meV_per_atom": 0, "magnetic_order": "none"}, "notes_on_the_results": {"notes": ["Charges from +3 to −3 were calculated, in a supercell of 96 atoms whose images lie 10.1 Å apart. There, at one mean-value k-point, away from Γ, VASP relaxed 65 defect structures with PBEsol, and then, with r²SCAN, the best at each charge that the defect held. A relaxation stops, often at its first step in the second functional, once it is predicted to gain under 4 meV more in the first or 8 meV in the second, and that gain is counted. One that runs out of steps may have up to 50 meV left. The size correction (after Kumagai and Oba) uses a static permittivity of 9.8 to 10.4 by axis. Each of two sites of C had its own search through the charges. The numbers here are for the site C1, on which the defect costs least in r²SCAN, to within 0.05 eV, at a charge of 0.", "VASP then relaxed the perfect cell and seven of the defect's structures in HSE06, on the same lattice. The perfect cell's atoms hardly moved. The valence-band top is the perfect cell's highest level, moved by r²SCAN's step from its k-point to the true top, and the gap of 3.1 eV is HSE06's by our DFT code.", "With r²SCAN, VASP also relaxed the states that are stable or nearly so in a larger supercell, of 184 atoms whose images lie 13.0 Å apart, and corrected them likewise. That changed their energies by −0.07 eV at +3, +0.03 eV at +2, +0.11 eV at +1, +0.05 eV at 0 and −0.01 eV at −1. HSE06 wasn't run in that cell, and its energies at those charges are given the same changes.", "As the Fermi level rises through the gap, the defect's charge goes from +3 to +2, then +1, then 0, then −1. (+3/+2) lies 1.34 eV above the valence-band top and 1.80 eV below the conduction-band bottom. (+2/+1) lies 1.46 eV above the valence-band top and 1.68 eV below the conduction-band bottom. (+1/0) lies 2.04 eV above the valence-band top and 1.11 eV below the conduction-band bottom. (0/−1) lies 2.19 eV above the valence-band top and 0.96 eV below the conduction-band bottom.", "Counting from the valence-band top, the study from r²SCAN's energies, in the same gap, has (+3/+2) at 1.34 eV; (+2/+1) at 1.61 eV; (+1/0) at 2.09 eV; (0/−1) at 2.28 eV.", "At a charge of −1, it has 3 C at 2.01 Å and 5 Si at 2.17 to 2.44 Å, where C had 4 Si at 1.89 Å (of which 1 Si is now 2.75 Å away), and lies 1.5 Å off the site. At a charge of 0, with one unpaired electron and 53% of the atoms' spin on two Si, it has 3 C at 1.92 to 1.96 Å and 3 Si at 2.20 to 2.33 Å, where C had 4 Si at 1.89 Å (of which 1 Si is now 3.34 Å away), and lies 1.7 Å off the site. At a charge of +1, it has 3 C at 1.89 to 1.94 Å and 2 Si at 2.22 Å, where C had 4 Si at 1.89 Å (of which 2 Si are now 2.38 to 3.57 Å away), and lies 1.8 Å off the site. At a charge of +2, with one unpaired electron and 54% of the atoms' spin on four Si, it has 3 C at 1.94 Å and 6 Si at 2.26 to 2.35 Å, where C had 4 Si at 1.89 Å (of which 1 Si is now 3.62 Å away), and lies 1.7 Å off the site. At a charge of +3, it has 3 C at 1.95 Å and 2 Si at 2.30 Å, where C had 4 Si at 1.89 Å (of which 2 Si are now 2.36 to 3.69 Å away), and lies 1.7 Å off the site.", "The defect's own relaxation in HSE06 gained 0.01 eV at +3, 0.01 eV at +2, 0.01 eV at +1, 0.01 eV at 0, 0.00 eV at −1, 0.00 eV at −2 and 0.01 eV at −3.", "At a charge of +2 the defect can capture an electron from the conduction-band bottom, which frees 1.68 eV. The atoms then move, by 1.7 amu^½ Å in mass-weighted distance, and give 0.56 eV to phonons, so the emission peaks at 1.12 eV. Of that relaxation, 0.09 eV is the correction for the cell's size, mostly for the ions' polarisation beyond it. The motion and its forces are only those within the cell. By the forces that set off that motion, the phonons' mean energy is 54 meV, and so the Huang–Rhys factor is 10. That makes the band 0.41 eV wide at half its height in the cold, and 0.46 eV at 300 K. The two states' parabolas cross 0.56 eV up, which is the classical barrier to capture without light. Any error in HSE06's gap passes into these energies. Stiff modes rule the phonons' mean energy, so the Huang–Rhys factor is a lower bound. In our one test, HSE06 put the emission of C in GaN 0.6 eV too low.", "The levels on the other site are only for information, and are from r²SCAN's energies in the first supercell, counted from HSE06's valence-band top. On C2 it costs 0.19 eV more in mid-gap, and has (+3/+2) at 1.24 eV; (+2/+1) at 1.60 eV; (+1/0) at 2.25 eV; (0/−1) at 2.28 eV.", "No charge more positive than +3 was calculated, though it may reach one, so a level may be missing. Only the nearest neighbours are listed, so longer bonds may be left out. An element's sites are numbered in the order in which the structure lists them.", "The charges +2 and 0 are stable by 0.07 eV at most, which is within this method's error, so they may not all be stable. HSE06 often makes so wide a gap too narrow, by a few tenths of an eV or, in the widest, by over 2 eV, so levels may lie further from one edge or both than is given, and one just inside the true gap may be missed.", "The functionals r²SCAN, HSE06 and DD-RSH-CAM agree that this defect can turn positive (a donor level) or negative (an acceptor level), and that it is stable at a charge of +3, +2, +1, 0 and −1. A level counts here however deep it is, and needn't dope the crystal. Further charges may be stable in each. Of the levels that can be compared, (+2/+1) differs most: r²SCAN, HSE06 and DD-RSH-CAM put it 51%, 46% and 49% of the way up their gaps, and differ by 5% of the gap. These results aren't independent: each hybrid starts from r²SCAN's structures and spins and tries no other charge, and r²SCAN takes HSE06's band edges.", "Across a series of dopants on C's site in this crystal, r²SCAN, HSE06 and DD-RSH-CAM mostly agree on the trend of the levels that all three give as values. Among 26 dopants, 612 pairs of those levels have the same charges and lie at least 5% of the gap apart in some functional, and all three put 551 of these pairs in the same order. That leaves out any level that one of them doesn't settle, on which they may agree less. On whether a dopant can turn positive, negative, both or neither anywhere in the gap, they agree for 20 of the 24 whose stable charges all three give."]}, "run_times": {"this_property": ["Our DFT code, r²SCAN single point (8 atoms, 192 k-points): 10 s on 4 vCPUs (Intel Xeon).", "Our DFT code, HSE06 single point with band energies (8 atoms, 192 k-points, bands at 2 k-points): 10 s on 16 vCPUs (Intel Xeon).", "Our DFT code, r²SCAN single point with band energies (8 atoms, 300 k-points, bands at 4 k-points): 7 s on 4 vCPUs (Intel Xeon).", "Our DFT code, r²SCAN DFPT Γ-point phonons, permittivity and Born charges with their ground state (8 atoms, 192 k-points, further k-points of its own for the field's response): 13 s on 16 vCPUs (Intel Xeon).", "pydefect, finite-size charge corrections, 82 runs: 2 to 4 s each on 4 vCPUs (AMD EPYC), summing to 3.6 min.", "Its runs, timed or not, include those on the perfect crystal, and the semilocal search for the defect's structures."]}}